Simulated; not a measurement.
{"formula": "AgAlO2", "space_group": "P6_3/mmc", "property": "point defect", "of": {"defect": "interstitial Al"}, "method": {"name": "r²SCAN supercell at one k-point, searched from several starting structures in PBEsol, corrected for its size, and set against HSE06's band edges", "program": "VASP 6.6.1, with our DFT code for the band edges and the permittivity, and pydefect 0.10.1 for the correction", "known_error": "This sort of defect wasn't checked systematically, but donors' levels deeper than 0.1 eV were 0.4 eV from measured ones on average, and anion vacancies' 0.6 eV; formation energies were 0.5 eV off for Schottky and Frenkel pairs, nearly all in halides, and a like calculation of neutral oxygen vacancies was 0.8 eV off."}, "notes": ["Charges from +3 to −1 were calculated, in a supercell of 96 atoms whose images lie 10.0 Å apart. There, at one mean-value k-point, away from Γ, VASP relaxed twelve defect structures with PBEsol, and then, with r²SCAN, the best at each charge that the defect held. A relaxation stops, often at its first step in the second functional, once it is predicted to gain under 4 meV more in the first or 8 meV in the second, and that gain is counted. One that runs out of steps may have up to 50 meV left. The size correction (after Kumagai and Oba) uses a static permittivity of 8.1 to 11.0 by axis.", "The remaining notes are on the crystal's structure and ground state.", "r²SCAN puts Cu's and Ag's filled d levels too high, so such a compound's gap is typically 0.8 to 1.5 eV too narrow, and can close."], "caution": "Some of these results are doubtful; see the notes after them.", "structure": {"cell": {"a": 2.88, "c": 12.26}, "sites": [["Ag", "2c", "1/3", "2/3", 0.25], ["Al", "2a", 0, 0, 0], ["O", "4f", "1/3", "2/3", 0.0779]], "relaxed_in": "r²SCAN", "starting_structure": "a measured one from the Crystallography Open Database"}, "values": {"host_band_gap_eV": 2.84, "stable_charges": [3, 2, 1, 0], "further_charges_may_be_stable": true, "transition_levels": [{"charges": "+3/+2", "above_valence_band_eV": 0.91, "below_conduction_band_eV": 1.93}, {"charges": "+2/+1", "above_valence_band_eV": 1.38, "below_conduction_band_eV": 1.46}, {"charges": "+1/0", "above_valence_band_eV": null, "below_conduction_band_eV": null}], "formation_energy_with_fermi_level_at_valence_band_top_eV": {"+3": 4.31, "+2": 5.22, "+1": 6.6, "0": null}, "formation_energy_with_fermi_level_in_mid_gap_eV": 8.02, "growth_for_these_energies": {"chemical_potentials_from_elements_at_0_K_eV": {"Al": -6.9}, "in_equilibrium_with": ["elemental Ag", "solid Al₂O₃ from the Materials Project"]}, "unpaired_electrons": {"+3": 0, "+2": 1, "+1": 0}, "capture_of_a_carrier": {"charge_before": 2, "captures": "electron", "zero_phonon_line_eV": 1.46, "relaxation_energy_eV": 0.42, "mean_phonon_energy_meV": 61, "huang_rhys_factor": 6.9, "classical_barrier_to_nonradiative_capture_eV": 0.65, "emission_peak_if_radiative_eV": 1.04, "emission_width_at_300_K_eV": 0.41}}, "ground_state": {"method": "r²SCAN", "program": "our DFT code", "energy_above_hull_meV_per_atom": 0, "magnetic_order": "none"}, "notes_on_the_results": {"notes": ["Aligned by the mean electrostatic potential, HSE06's valence-band top lies 0.72 eV below r²SCAN's, and its conduction-band bottom 0.23 eV above r²SCAN's, whose gap is 1.90 eV with the supercell's settings. Unless it is said below, a deep level stays put while those edges move, so its depth changes by that edge's shift.", "The level (+1/0) isn't settled: at a charge of 0, its electron might trap itself in so polar a crystal, and no distortion that would trap it was calculated. It isn't known whether the defect can turn negative.", "At a charge of +3, it has 3 O at 1.74 Å, and one Al atom has moved 1.4 Å away from it. At a charge of +2, with one unpaired electron, it has 3 O at 1.79 Å. At a charge of +1, it has 3 O at 1.80 Å.", "By these energies the crystal can't form from O₂ at 1000 K and 1 bar (−1.10 eV for O), so the growth that needs the least of that gas is taken, whether or not it is the best. From its element at 0 K, whatever else that would form, it costs 6.90 eV less.", "At a charge of +2 the defect can capture an electron from the conduction-band bottom, which frees 1.46 eV. The atoms then move, by 2.6 amu^½ Å in mass-weighted distance, and give 0.42 eV to phonons, so the emission peaks at 1.04 eV. Of that relaxation, 0.13 eV is the correction for the cell's size, mostly for the ions' polarisation beyond it. The motion and its forces are only those within the cell. By the forces that set off that motion, the phonons' mean energy is 61 meV, and so the Huang–Rhys factor is 6.9. That makes the band 0.38 eV wide at half its height in the cold, and 0.41 eV at 300 K. The two states' parabolas cross 0.65 eV up, which is the classical barrier to capture without light. Any error in HSE06's gap passes into these energies. Stiff modes rule the phonons' mean energy, so the Huang–Rhys factor is a lower bound. In our tests in GaN, this method's emission peaks were 0.15 to 0.9 eV too low.", "These further numbers aren't settled. By r²SCAN's own states, at +3, +2, +1, 0 and −1, (+1/0) lies 0.10 eV inside the conduction band. A carrier in a wide orbital is counted from its band edge there, and moves with it from r²SCAN to HSE06. The energy of so spread an electron depends on the cell. At its one k-point, the perfect crystal's lowest empty level lies 0.43 eV above the conduction-band bottom.", "These numbers aren't settled, and are only for information. With the Fermi level at the valence-band top, the formation energy came out at 9.37 eV or less at a charge of 0. A bound isn't a run's energy, but that of the next charge with a weakly bound carrier added.", "With the Fermi level at the valence-band top, the formation energy is 12.75 eV at a charge of −1. By these runs that charge is never stable, and in a larger cell the defect may not keep it.", "The size correction reaches 2.0 eV, so the energy at a charge of +3 is less sure. Each charge's spin was chosen in PBEsol, at a k-point that splits degenerate levels, so a higher one may be the true one. Only its likeliest places were calculated, so a lower one may have been missed. Only the nearest neighbours are listed, so longer bonds may be left out. HSE06 often makes so wide a gap too narrow, by a few tenths of an eV or, in the widest, by over 2 eV, so levels may lie further from one edge or both than is given, and one just inside the true gap may be missed. The edges' error also passes into the formation energies of charged states, and of those with a shallow or localised carrier."]}, "run_times": {"this_property": ["Our DFT code, r²SCAN single point (8 atoms, 128 k-points): 5 s on 4 vCPUs (AMD EPYC).", "Our DFT code, HSE06 single point with band energies (8 atoms, 128 k-points, bands at 2 k-points): 14 s on 16 vCPUs (AMD EPYC).", "Our DFT code, r²SCAN single point with band energies (8 atoms, 300 k-points, bands at 4 k-points): 5 s on 4 vCPUs (AMD EPYC).", "Our DFT code, r²SCAN DFPT Γ-point phonons, permittivity and Born charges with their ground state (8 atoms, 300 k-points, further k-points of its own for the field's response): 13 s on 16 vCPUs (AMD EPYC).", "pydefect, finite-size charge corrections, 17 runs: 2 to 3 s each on 4 vCPUs, summing to 39 s.", "Its runs, timed or not, include those on the perfect crystal, and any on an element, but not those behind its hull of competing phases."]}}